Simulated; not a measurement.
{"formula": "Ca3Au3Ga8", "space_group": "C2/m", "property": "Mössbauer parameters", "of": {"nucleus": "197Au"}, "method": {"name": "r²SCAN", "program": "dft", "known_error": "Those of linear gold(I) were 11 to 38% too small, and those of square-planar gold(III) up to 1.9 mm/s off, most of all where the measured one is near zero."}, "notes": ["Spin–orbit coupling is left out, which can move the gradients at and beside Au. In our tests it moved some heavy elements' by next to nothing, and Bi's in Bi₂Se₃ by over half.", "The line was fitted to shifts from −1.47 to +2.45 mm/s, so one outside that range may be further off."], "values": {"sites": {"Au1": {"isomer_shift_mm_per_s": null, "quadrupole_splitting_mm_per_s": -0.51, "Vzz_1e21_V_per_m2": -4.79, "asymmetry": 0.15, "Vzz_axis": "at 78° to its shortest bond (to Ga)"}, "Au2": {"isomer_shift_mm_per_s": null, "quadrupole_splitting_mm_per_s": 1.45, "Vzz_1e21_V_per_m2": 13.5, "asymmetry": 0.3, "Vzz_axis": "towards a neighbouring Ga"}}}, "structure": {"cell": {"a": 15.949, "b": 4.354, "c": 9.693, "beta": 126.53}, "sites": [["Ca", "2a", 0, 0, 0], ["Ca", "4i", 0.2965, 0, 0.2926], ["Au", "2c", 0, 0, 0.5], ["Au", "4i", 0.3499, 0, 0.9872], ["Ga", "4i", 0.1456, 0, 0.864], ["Ga", "4i", 0.1465, 0, 0.4284], ["Ga", "4i", 0.3404, 0, 0.7107], ["Ga", "4i", 0.497, 0, 0.6834]], "relaxed_in": "r²SCAN", "starting_structure": "a calculated one from the Alexandria database"}, "ground_state": {"method": "r²SCAN", "program": "dft", "energy_above_hull_meV_per_atom": 44, "magnetic_order": "none"}, "notes_on_the_results": {"notes": ["The parameters are for atoms at rest. Velocities are for the γ ray of 77.3 keV. The splitting has the sign of eQVzz, for the ground level's tabulated quadrupole moment Q of +547 mb (Stone, IAEA, INDC(NDS)-0833, 2021). A site's number counts its element's sites in the structure's order.", "At Au1 the isomer shift comes out as +2.57 mm/s.", "At Au2 the isomer shift comes out as +4.28 mm/s.", "By Löwdin's projections in the DFT code, Au1's d orbitals hold 9.55 electrons, and dxy + dx²−y² − (dxz + dyz)/2 − dz² is −0.02, with z along the axis of Vzz; Au2's d orbitals hold 9.55 electrons, and dxy + dx²−y² − (dxz + dyz)/2 − dz² is −0.03, with z along the axis of Vzz. These counts move charge from anions to cations, so they compare only between sites with like neighbours, and to about 0.03 electron. A positive imbalance makes Vzz more positive, but uneven p orbitals, which aren't counted, often outweigh it.", "The isomer shift is against a source in Pt, from the density at the nucleus by a straight line that is fitted to the measured shifts of 12 sites. It misses those by nearly a fifth of their range, so the shift isn't given as a value."]}, "run_times": {"this_property": ["r²SCAN single point with electric field gradients (14 atoms, 675 k-points): 33 s on 16 vCPUs (Intel Xeon).", "r²SCAN single point with electric field gradients on a coarser k-mesh as a check (14 atoms, 375 k-points): 87 s on 4 vCPUs (Intel Xeon).", "r²SCAN single point (14 atoms, 375 k-points): 29 s on 16 vCPUs (AMD EPYC).", "Together these used 22 vCPU-minutes."]}}